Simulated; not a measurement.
{"property": "hyperfine couplings of a paramagnetic defect, as ESR and ENDOR would see them", "host": "wurtzite AlN", "formula": "AlN", "defect": "O on a site of N next to a vacancy of N", "symbol": "O_N–v_N", "charge": 1, "spin_S": "1/2", "method": "Every coupling is calculated by DFT, and not measured, in the plane-wave PAW program VASP 6.6.1 (a patched build), with the tensors as in Szász, Hornos, Marsman and Gali (Phys. Rev. B 88, 075202). Each is under its method's name: the screened hybrid HSE06; DD-PBE0, an unscreened hybrid with a share of 1/ε∞ = 0.236 of exact exchange (with ε∞ from r²SCAN in our DFT code); the meta-GGA r²SCAN; or the GGA PBEsol. With less exact exchange a trapped carrier tends to spread further. The cell has 160 sites, on r²SCAN's lattice from our DFT code, with the Γ point alone, a cutoff of 400 eV and the PAW files Al_GW, N and O. The starting structure and the spin came from an earlier search over sites, shapes and spins, in r²SCAN and HSE06 in our DFT code. HSE06 relaxed it at that spin, aiming at forces under 0.05 eV/Å. Each method was then made self-consistent at that one structure and spin, from HSE06's orbitals. To show the one k-point's error, which is probably smaller in the hybrids, PBEsol was also run on a 2×2×2 Monkhorst–Pack mesh. The contact term includes VASP's perturbative term for the core's polarisation at N and O, which VASP finds with a GGA's potential in every method. It leaves out the frozen core's polarisation at Al. The calculation is scalar-relativistic, with no spin–orbit coupling, and so has no g shift and no orbital term. It has no vibrations either. Nuclear spins, moments and abundances are from EasySpin's table, after Stone (IAEA INDC(NDS)-0658 and 0650).", "lab_check": "For nuclei other than transition-metal guests' own, the method passed its check against 73 measured couplings of 45 centres: HSE06's median error in a coupling's size was 7%, with 65 within 30%. DD-PBE0's was 7%, r²SCAN's 10% and PBEsol's 19%. HSE06's median error in 16 measured quadrupole couplings' sizes was 8%, and 58 of 71 centres had the point group of their source's model. Signs weren't checked, and many of the measured values were read from abstracts or from others' tables. Another 8 measured centres have no finished calculation.", "known_error": "In tests in HSE06 on a few centres, the largest coupling of the atom with the most spin changed by up to 7% in a cell twice as large (5 centres, in SiC, AlN, Si₃N₄ and HfO₂), by up to 3% with a higher cutoff and finer grids (9 centres), and by under 1% when relaxed further (10). In the first two of those tests, weaker couplings changed by up to 11% and 6%. All of those were at the Γ point. For five more centres in smaller cells of InGaZnO₄, In₂O₃ and ZnO, three of them at a mean-value point, the higher cutoff and finer grids changed none by over 4%. In narrower gaps the spin reaches further, and the errors are larger: for Se⁺ in Si, in PBEsol, 512 sites on a mesh changed the nearest Si's coupling by about 20%, and a weaker one by over a factor of two. Each PAW file was tested on a few small radicals or free ions, against all-electron X2C in PySCF in the same functional, with the coupling's operator by our own code. Each isotope below has VASP's error in a for the worst test with s-like spin, and for the worst with pure p or d spin, whose a comes from polarisation alone, where there was such a test. Those errors are percentages of the all-electron HSE06 value, and a positive one lies on the side away from zero. With p or d spin, much of r²SCAN's and PBEsol's difference from HSE06 in a is this error in the core's treatment, so b and the atoms' spins compare the functionals more fairly. The field gradients weren't tested in that way. Quadrupole couplings of B, Zn, Ga, Ge and In may be somewhat off. Searching 61 defects again, with three times the random moves, found a lower state at 7 of their 183 stable charges (4%).", "definitions": "Couplings are for H = S·A·I, with the state's whole spin S, and include the sign of the isotope's magnetic moment. The isotropic part a is the contact term. The axial part b is half of the dipolar principal value of largest size, so an axial tensor has a + 2b along its axis and a − b across it. At g = 2, 28.0 MHz splits a line by 1 mT. Vzz is the electric field gradient's principal value of largest size, and η is |Vxx − Vyy|/|Vzz|. In the methods other than HSE06, b and Vzz are from the principal values whose axes lie nearest to HSE06's. An atom's spin is the net spin, in electrons, of all the space that is nearer to it than to any other atom, so a vacancy's is shared among its neighbours. The parts by angular momentum are those within its PAW sphere, which misses much of a diffuse orbital and can take in some of a neighbour's. Places are in Å from the defect's middle. They and the axes are in the Cartesian frame of the primitive cell below. A small v is a vacancy.", "notes": ["The quadrupole coupling of Al may be somewhat too small, through its PAW file."], "structure_in_HSE06": {"in_words": "One O lies on a 4-fold site of N, with 4 Al at 1.90 to 1.99 Å. A 4-fold site of N is empty, 3.24 Å from the O.", "atoms_as_element_x_y_z_spin": ["O 0.82 0.47 -1.31 0.07", "Al 0.71 0.41 1.82 0.10", "Al -0.77 -0.44 -0.55 0.23", "Al 0.76 0.44 -3.21 0.01", "Al -2.40 0.37 1.95 0.14", "Al -0.88 -2.27 1.95 0.14", "Al 0.74 2.27 -0.59 0.01", "Al 2.34 -0.50 -0.60 0.01"]}, "spin_on_all_atoms_by_element": {"HSE06": {"Al": 0.7, "N": 0.22, "O": 0.07}, "DD-PBE0": {"Al": 0.7, "N": 0.23, "O": 0.07}, "r²SCAN": {"Al": 0.7, "N": 0.23, "O": 0.07}, "PBEsol": {"Al": 0.69, "N": 0.24, "O": 0.07}, "PBEsol on the mesh": {"Al": 0.69, "N": 0.24, "O": 0.07}}, "isotopes": {"¹⁷O": {"I": "5/2", "γ/2π_MHz/T": -5.774, "Q_barn": -0.0256, "natural_abundance_percent": 0.038, "tests_on_radicals": {"with s-like spin": {"all_electron_a_in_HSE06_MHz": -275, "VASP's_error_percent": {"HSE06": 3, "r²SCAN": 15, "PBEsol": 6}}, "with pure p spin": {"all_electron_a_in_HSE06_MHz": -58.8, "VASP's_error_percent": {"HSE06": 5, "r²SCAN": 69, "PBEsol": 19}}, "VASP's_error_in_b_in_HSE06_percent": 2}}, "²⁷Al": {"I": "5/2", "γ/2π_MHz/T": 11.103, "Q_barn": 0.1466, "natural_abundance_percent": 100.0, "tests_on_radicals": {"with s-like spin": {"all_electron_a_in_HSE06_MHz": 640, "VASP's_error_percent": {"HSE06": -1, "r²SCAN": -5, "PBEsol": 0}}, "with pure p spin": {"all_electron_a_in_HSE06_MHz": -118, "VASP's_error_percent": {"HSE06": 4, "r²SCAN": 11, "PBEsol": -4}}, "VASP's_error_in_b_in_HSE06_percent": 0}}, "¹⁴N": {"I": "1", "γ/2π_MHz/T": 3.078, "Q_barn": 0.02044, "natural_abundance_percent": 99.632, "tests_on_radicals": {"with s-like spin": {"all_electron_a_in_HSE06_MHz": 127, "VASP's_error_percent": {"HSE06": 2, "r²SCAN": 13, "PBEsol": 5}}, "with pure p spin": {"all_electron_a_in_HSE06_MHz": 26.2, "VASP's_error_percent": {"HSE06": 6, "r²SCAN": 67, "PBEsol": 22}}, "VASP's_error_in_b_in_HSE06_percent": 3}}}, "about_the_shells": "No symmetry was imposed on the runs. The approximate point group has those of the crystal's operations that keep the nearby atoms within 0.07 Å (0.2 Å in a flexible network, if its bonds match), and the main spins and their couplings within 15%, in HSE06 or on a mesh if one was run. Spins and tensors are averaged over it, since the supercell and its k-point often have less symmetry than the defect. Where they split like nuclei by more than that, the group found is too low. A shell is the nuclei of one element that lie about as far from the defect's middle and whose principal values match within about 5% of the largest, by symmetry or by chance. Its values are their mean, and its place, neighbours and axis are those of one of them. Only the defect's own atoms, those with the most spin and the most strongly coupled are given, and none that lies nearly as close to the defect's image in the next cell. The values are for one frozen structure, whose spin can be gathered on fewer atoms than ESR finds. A real centre that hops or tunnels between like distortions shows their average, and one on another of the host's sites may differ.", "approximate_point_group": "Cs", "shells": [{"nucleus": "¹⁷O", "count": 1, "role": "the defect's own", "place_Å": "0.82 0.47 -1.31", "from_the_nearest_atom_with_the_most_spin_Å": 1.99, "neighbours": "4 Al at 1.90 to 1.99 Å", "spin_on_each_atom": {"HSE06": 0.07, "DD-PBE0": 0.07, "r²SCAN": 0.071, "PBEsol": 0.071, "PBEsol on the mesh": 0.07}, "spin_in_its_sphere_in_HSE06": {"s": 0.011, "p": 0.035}, "isotropic_a_MHz": {"HSE06": -106, "DD-PBE0": -106, "r²SCAN": -107, "PBEsol": -112, "PBEsol on the mesh": -110}, "core's_part_of_a_in_HSE06_MHz": 4.45, "axial_b_MHz": {"HSE06": -7.78, "DD-PBE0": -7.8, "r²SCAN": -7.92, "PBEsol": -7.34, "PBEsol on the mesh": -7.12}, "principal_values_in_HSE06_MHz": [-122, -99.1, -98.2], "axis_of_b_in_HSE06": "-0.49 -0.28 0.83", "quadrupole_coupling_eQVzz/h_MHz": {"HSE06": 0.79, "DD-PBE0": 0.79, "r²SCAN": 0.75, "PBEsol": 0.71, "PBEsol on the mesh": 0.69}, "η_in_HSE06": 0.37}, {"nucleus": "²⁷Al", "count": 1, "role": "the one with the most spin in HSE06", "place_Å": "-0.77 -0.44 -0.55", "neighbours": "2 N at 1.88 Å and 1 O at 1.99 Å", "spin_on_each_atom": {"HSE06": 0.229, "DD-PBE0": 0.228, "r²SCAN": 0.229, "PBEsol": 0.217, "PBEsol on the mesh": 0.212}, "spin_in_its_sphere_in_HSE06": {"s": 0.044, "p": 0.047, "d": 0.006}, "isotropic_a_MHz": {"HSE06": 410, "DD-PBE0": 410, "r²SCAN": 417, "PBEsol": 395, "PBEsol on the mesh": 382}, "axial_b_MHz": {"HSE06": 20.5, "DD-PBE0": 20.5, "r²SCAN": 21.1, "PBEsol": 18.4, "PBEsol on the mesh": 17.9}, "principal_values_in_HSE06_MHz": [451, 393, 387], "axis_of_b_in_HSE06": "0.60 0.35 0.72", "quadrupole_coupling_eQVzz/h_MHz": {"HSE06": 15.5, "DD-PBE0": 15.5, "r²SCAN": 14.8, "PBEsol": 14.5, "PBEsol on the mesh": 14.4}, "η_in_HSE06": 0.01}, {"nucleus": "²⁷Al", "count": 2, "place_Å": "-2.40 0.37 1.95", "from_the_nearest_atom_with_the_most_spin_Å": 3.1, "neighbours": "3 N at 1.87 to 1.90 Å", "spin_on_each_atom": {"HSE06": 0.143, "DD-PBE0": 0.143, "r²SCAN": 0.145, "PBEsol": 0.133, "PBEsol on the mesh": 0.135}, "spin_in_its_sphere_in_HSE06": {"s": 0.016, "p": 0.028, "d": 0.006}, "isotropic_a_MHz": {"HSE06": 147, "DD-PBE0": 147, "r²SCAN": 154, "PBEsol": 140, "PBEsol on the mesh": 144}, "axial_b_MHz": {"HSE06": 12.7, "DD-PBE0": 12.6, "r²SCAN": 13.1, "PBEsol": 11.4, "PBEsol on the mesh": 11.4}, "principal_values_in_HSE06_MHz": [172, 135, 134], "axis_of_b_in_HSE06": "-0.68 0.73 0.09", "quadrupole_coupling_eQVzz/h_MHz": {"HSE06": 9.47, "DD-PBE0": 9.49, "r²SCAN": 8.85, "PBEsol": 9.34, "PBEsol on the mesh": 9.32}, "η_in_HSE06": 0.25}, {"nucleus": "²⁷Al", "count": 1, "place_Å": "0.71 0.41 1.82", "from_the_nearest_atom_with_the_most_spin_Å": 2.92, "neighbours": "3 N at 1.88 to 1.92 Å", "spin_on_each_atom": {"HSE06": 0.1, "DD-PBE0": 0.1, "r²SCAN": 0.097, "PBEsol": 0.099, "PBEsol on the mesh": 0.1}, "spin_in_its_sphere_in_HSE06": {"s": 0.004, "p": 0.012, "d": 0.011}, "isotropic_a_MHz": {"HSE06": 32.1, "DD-PBE0": 32.7, "r²SCAN": 31.6, "PBEsol": 37.3, "PBEsol on the mesh": 47.4}, "axial_b_MHz": {"HSE06": 8.43, "DD-PBE0": 8.39, "r²SCAN": 8.98, "PBEsol": 7.21, "PBEsol on the mesh": 7.57}, "principal_values_in_HSE06_MHz": [49.0, 25.2, 22.2], "axis_of_b_in_HSE06": "0.36 0.21 0.91", "quadrupole_coupling_eQVzz/h_MHz": {"HSE06": 9.07, "DD-PBE0": 9.1, "r²SCAN": 8.46, "PBEsol": 8.99, "PBEsol on the mesh": 8.72}, "η_in_HSE06": 0.14}, {"nucleus": "¹⁴N", "count": 2, "place_Å": "-2.39 0.43 3.84", "from_the_nearest_atom_with_the_most_spin_Å": 4.75, "neighbours": "4 Al at 1.88 to 1.89 Å", "spin_on_each_atom": {"HSE06": 0.033, "DD-PBE0": 0.033, "r²SCAN": 0.034, "PBEsol": 0.032, "PBEsol on the mesh": 0.032}, "spin_in_its_sphere_in_HSE06": {"s": 0.004, "p": 0.018}, "isotropic_a_MHz": {"HSE06": 12.1, "DD-PBE0": 12.1, "r²SCAN": 13.7, "PBEsol": 10.9, "PBEsol on the mesh": 11.4}, "core's_part_of_a_in_HSE06_MHz": -1.2, "axial_b_MHz": {"HSE06": 1.49, "DD-PBE0": 1.49, "r²SCAN": 1.59, "PBEsol": 1.41, "PBEsol on the mesh": 1.38}, "principal_values_in_HSE06_MHz": [15.1, 10.7, 10.6], "axis_of_b_in_HSE06": "-0.44 0.45 0.78", "quadrupole_coupling_eQVzz/h_MHz": {"HSE06": 0.2, "DD-PBE0": 0.2, "r²SCAN": 0.21, "PBEsol": 0.22, "PBEsol on the mesh": 0.21}, "η_in_HSE06": 0.46}, {"nucleus": "²⁷Al", "count": 1, "place_Å": "0.76 0.44 -3.21", "from_the_nearest_atom_with_the_most_spin_Å": 3.19, "neighbours": "3 N at 1.85 to 1.86 Å and 1 O at 1.90 Å", "spin_on_each_atom": {"HSE06": 0.006, "DD-PBE0": 0.006, "r²SCAN": 0.006, "PBEsol": 0.007, "PBEsol on the mesh": 0.007}, "spin_in_its_sphere_in_HSE06": {"s": 0.001, "p": 0.003, "d": 0.001}, "isotropic_a_MHz": {"HSE06": 11.5, "DD-PBE0": 11.6, "r²SCAN": 12.4, "PBEsol": 14.9, "PBEsol on the mesh": 15.2}, "axial_b_MHz": {"HSE06": 1.32, "DD-PBE0": 1.33, "r²SCAN": 1.35, "PBEsol": 1.45, "PBEsol on the mesh": 1.49}, "principal_values_in_HSE06_MHz": [14.2, 10.3, 10.1], "axis_of_b_in_HSE06": "0.14 0.08 0.99", "quadrupole_coupling_eQVzz/h_MHz": {"HSE06": 14.2, "DD-PBE0": 14.2, "r²SCAN": 13.8, "PBEsol": 13.6, "PBEsol on the mesh": 13.6}, "η_in_HSE06": 0.08}, {"nucleus": "¹⁴N", "count": 2, "place_Å": "0.74 2.22 1.28", "from_the_nearest_atom_with_the_most_spin_Å": 3.56, "neighbours": "4 Al at 1.88 to 1.90 Å", "spin_on_each_atom": {"HSE06": 0.03, "DD-PBE0": 0.03, "r²SCAN": 0.031, "PBEsol": 0.03, "PBEsol on the mesh": 0.03}, "spin_in_its_sphere_in_HSE06": {"s": 0.004, "p": 0.015}, "isotropic_a_MHz": {"HSE06": 11.5, "DD-PBE0": 11.5, "r²SCAN": 12.4, "PBEsol": 11.2, "PBEsol on the mesh": 12.1}, "core's_part_of_a_in_HSE06_MHz": -1.01, "axial_b_MHz": {"HSE06": 1.32, "DD-PBE0": 1.32, "r²SCAN": 1.4, "PBEsol": 1.24, "PBEsol on the mesh": 1.19}, "principal_values_in_HSE06_MHz": [14.2, 10.2, 10.2], "axis_of_b_in_HSE06": "0.36 0.84 0.40", "quadrupole_coupling_eQVzz/h_MHz": {"HSE06": -0.32, "DD-PBE0": -0.32, "r²SCAN": -0.33, "PBEsol": -0.32, "PBEsol on the mesh": -0.3}, "η_in_HSE06": 0.88}, {"nucleus": "¹⁴N", "count": 2, "place_Å": "-3.95 -0.48 1.31", "from_the_nearest_atom_with_the_most_spin_Å": 3.68, "neighbours": "4 Al at 1.87 to 1.90 Å", "spin_on_each_atom": {"HSE06": 0.025, "DD-PBE0": 0.025, "r²SCAN": 0.025, "PBEsol": 0.023, "PBEsol on the mesh": 0.024}, "spin_in_its_sphere_in_HSE06": {"s": 0.003, "p": 0.014}, "isotropic_a_MHz": {"HSE06": 8.32, "DD-PBE0": 8.29, "r²SCAN": 9.2, "PBEsol": 6.83, "PBEsol on the mesh": 8.57}, "core's_part_of_a_in_HSE06_MHz": -0.96, "axial_b_MHz": {"HSE06": 1.2, "DD-PBE0": 1.2, "r²SCAN": 1.25, "PBEsol": 1.11, "PBEsol on the mesh": 1.07}, "principal_values_in_HSE06_MHz": [10.7, 7.16, 7.08], "axis_of_b_in_HSE06": "0.97 -0.17 0.15", "quadrupole_coupling_eQVzz/h_MHz": {"HSE06": 0.23, "DD-PBE0": 0.23, "r²SCAN": 0.24, "PBEsol": 0.25, "PBEsol on the mesh": 0.21}, "η_in_HSE06": 0.61}], "agreement_between_methods": {"about": "Each is against HSE06. The overlap is 1 − Σ|s − s′|/Σ(|s| + |s′|) over all atoms, and is 1 where their spins are the same. The counts and the mean are over the shells above that have a principal value of 5 MHz or more in HSE06, and the mean is of the changes' sizes, in the principal value whose axis lies nearest to that of HSE06's largest. DD-PBE0 has nearly HSE06's share of exact exchange in this host, so their agreement is little test.", "DD-PBE0": {"overlap_of_the_atoms'_spins": 1.0, "shells_with_the_same_sign_of_a": "8 of 8", "same_strongest_shell": true, "mean_change_in_the_largest_principal_value_percent": 0}, "r²SCAN": {"overlap_of_the_atoms'_spins": 0.99, "shells_with_the_same_sign_of_a": "8 of 8", "same_strongest_shell": true, "mean_change_in_the_largest_principal_value_percent": 5}, "PBEsol": {"overlap_of_the_atoms'_spins": 0.96, "shells_with_the_same_sign_of_a": "8 of 8", "same_strongest_shell": true, "mean_change_in_the_largest_principal_value_percent": 9}}, "host_crystal": {"space_group": "P6_3mc", "primitive_cell_Å": ["3.1071 0.0000 0.0000", "-1.5536 2.6908 0.0000", "0.0000 0.0000 4.9789"], "supercell_matrix": [[-4, 0, 0], [1, -2, 2], [2, 5, 0]], "nearest_image_Å": 12.4}, "run_times": ["a rough start in PBEsol or PBEsol+U, an HSE06 relaxation, and the couplings in HSE06 and then in the three other methods, and in PBEsol on a mesh, in VASP (159 atoms): 4,036 s on 16 vCPUs (AMD EPYC)."]}